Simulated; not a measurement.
{"formula": "KAg2PS4", "space_group": "I-42m", "property": "an insulator's quasiparticle gap, as photoemission measures it", "method": {"name": "G₀W₀, starting from the crystal as relaxed in r²SCAN", "program": "dft", "settings": {"start": "HSE06"}, "as_run": ["G₀W₀ from HSE06, by the DFT code, on the structure that r²SCAN relaxed in the DFT code, with the screening's full dependence on frequency and without spin–orbit coupling or phonons."], "by_quantity": ["band gap, least direct gap: G₀W₀ from HSE06"], "in_general": "One step of many-body perturbation theory corrects a starting functional's band edges for screened exchange and correlation. Excitons, phonons and spin–orbit coupling, which usually lower absorption edges, are left out. Started from r²SCAN it averaged 0.1 eV above 24 simple solids' measured gaps, and started from HSE06 0.3, scattering by 0.2. Those tests extrapolated the basis, where this calculation takes the DFT code's correction for it, and their errors needn't hold where compact d or f levels form a band edge. The DFT code calculates the quasiparticle levels. Our own scripts extrapolate them in k-points, apply the DFT code's correction for the incomplete basis, interpolate the corrections onto the crystal's denser bands, and for heavy atoms may estimate spin–orbit coupling from its effect in r²SCAN."}, "notes": ["G₀W₀ from HSE06, by the DFT code, on the structure that r²SCAN relaxed in the DFT code, with the screening's full dependence on frequency and without spin–orbit coupling or phonons."], "caution": "Some of these results are doubtful; see the notes after them.", "structure": {"cell": {"a": 6.632, "c": 8.247}, "sites": [["K", "2a", 0, 0, 0], ["Ag", "4d", 0, 0.5, 0.25], ["P", "2b", 0, 0, 0.5], ["S", "8i", 0.1813, 0.1813, 0.3601]], "relaxed_in": "r²SCAN", "starting_structure": "a measured one from the Crystallography Open Database"}, "values": {"band_gap_by_G₀W₀_from_HSE06_in_eV": 2.93, "least_direct_gap_by_G₀W₀_from_HSE06_in_eV": 3.63, "excess_of_the_least_direct_gap_over_the_band_gap_by_G₀W₀_from_HSE06_in_eV": 0.69}, "notes_on_the_results": {"notes": ["Band gap by G₀W₀: 2.93 eV, indirect, from the zone-boundary point k = (0, 0, 1) to Γ. The least direct gap is 3.63 eV, at the zone-boundary point k = (0, 0, 1). Here k is in the reciprocal axes of the conventional cell.", "In HSE06, G₀W₀'s two edge states lie 2.28 eV apart. With bare exact exchange in place of HSE06's exchange and correlation they would lie 8.7 eV apart, so screening takes back 5.7 eV. The quasiparticles' weights Z are 0.79 at the top and 0.82 at the bottom.", "Convergence: 32 k-points, with the screening and the empty bands cut off at 100 eV, give an unconverged 2.61 eV between the final edge states. Extrapolating the mesh, from 16 and 32 points, changes that by −0.01 eV. The DFT code's own correction for the incomplete basis, taken from two further runs on that finer mesh, one without it and one with it and with the program's own choice of bands and screening cutoff, changes those states' separation by +0.34 eV. The numerical error is about ±0.25 eV, mostly from the basis. That error's share from the basis isn't measured for this crystal, but is taken as 40% of the correction, and at least 0.25 eV.", "The compact d levels of Ag converge very slowly with the basis in GW, so where they form a band edge, the gap rests on the DFT code's correction for that basis, and may be off by a few tenths of an eV. Spin–orbit coupling changes r²SCAN's gap by under 0.02 eV."], "on_the_method": {"caveats": ["The compact d levels of Ag converge very slowly with the basis in GW, so where they form a band edge, the gap rests on the DFT code's correction for that basis, and may be off by a few tenths of an eV.", "The numerical error is about ±0.25 eV, mostly from the basis. That error's share from the basis isn't measured for this crystal, but is taken as 40% of the correction, and at least 0.25 eV."], "uncertainty_of_the_calculation": {"band gap": "0.25 eV"}}}, "run_times": {"this_calculation": ["G₀W₀@HSE06 quasiparticle energies with their ground state, 2 runs (8 atoms, 450 bands, 100 eV screening cutoff): 32 s (16 k-points) and 62 s (32 k-points) on 4 vCPUs (AMD EPYC).", "G₀W₀@HSE06 quasiparticle energies without the basis correction, with their ground state (8 atoms, 32 k-points, 450 bands, 100 eV screening cutoff): 3.7 min on 4 vCPUs (Intel Xeon).", "G₀W₀@HSE06 quasiparticle energies with the basis correction, with their ground state (8 atoms, 32 k-points, 270 bands, 101 eV screening cutoff): 3.2 min on 4 vCPUs (Intel Xeon).", "r²SCAN single point with band energies (8 atoms, 75 k-points, bands at 5 k-points): 7 s on 4 vCPUs (Intel Xeon).", "r²SCAN+SOC single point with band energies (8 atoms, 75 k-points, with a search for the band edges over many further k-points): 7 s on 16 vCPUs (AMD EPYC).", "Together these used 37 vCPU-minutes."]}}